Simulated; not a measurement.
{"formula": "Sn4P3", "space_group": "R-3m", "property": "electron–phonon coupling and superconductivity", "method": {"name": "Harmonic phonons and their coupling to the electrons by linear response in r²SCAN, without spin–orbit coupling, and then the isotropic Eliashberg equations, with an assumed μ* of 0.13, the conventional value (arXiv:cond-mat/9604124), which we take at the phonons' root mean square energy", "program": "dft", "known_error": "In our tests on 39 superconductors it gave 0.3 to 5.5 times the measured transition temperature, and typically 1.3 times, on 20 its λ was typically 1.5 times the value inferred from experiment, and a few metals that hardly superconduct, or don't, got transitions of up to 12 K."}, "notes": ["The mesh of phonons stands for a supercell 15 Å wide. The electrons' smearing of 0.4 eV, with which the phonons were calculated, can hide a weak charge-density wave. For the sums over the Fermi surface, the phonons and their coupling were interpolated onto a much denser mesh.", "Our own script gets the gap at 0 K, which is Δ and not 2Δ, from the isotropic transition by Mitrović's fit, the coherence length from that gap, and the penetration depth from λ and the plasma energy, as means over directions for a crystal without defects.", "The remaining notes are on the crystal's structure and ground state.", "r²SCAN puts grey tin, the reference for Sn, about 0.1 eV per atom too far below white tin, the metal (against the real difference in Mehl et al., arXiv:2010.07168). So a metal's formation energy can be about 0.1 eV too high for each Sn atom, as our fit to measured intermetallics also finds, with a wide scatter. That changes its energy above the hull only where elemental Sn is a competing phase."], "caution": "Some of these results are doubtful; see the notes after them.", "values": {"electron_phonon_coupling_lambda": 0.44, "lambda_by_the_element_that_moves": {"Sn": 0.22, "P": 0.22}, "three_lowest_branches_share_of_lambda_percent": 13, "most_strongly_coupled_share_of_the_zone_that_gives_half_of_lambda_percent": 30, "superconducting_temperature_K": 0.54, "superconducting_temperature_at_other_mu_star_K": {"0.10": 1.1, "0.16": 0.22}, "superconducting_temperature_anisotropic_K": 0.63, "superconducting_temperature_by_mcmillans_formula_K": 0.67, "superconducting_temperature_by_allen_and_dynes_formula_K": 0.68, "superconducting_gap_meV": 0.082, "london_penetration_depth_nm": 50, "coherence_length_nm": 1500, "sommerfeld_coefficient_with_phonon_enhancement_mJ_per_K2_per_mol_of_formula_units": 6.4, "states_of_both_spins_at_fermi_level_per_eV_per_atom": 0.27, "plasma_energy_eV": 4.8, "root_mean_square_fermi_speed_1e6_m_per_s": 0.87, "coupling_weighted_logarithmic_mean_phonon_energy_meV": 16, "coupling_weighted_root_mean_square_phonon_energy_meV": 20, "lambda_times_mean_square_phonon_energy_meV2": 180, "phonon_energy_below_which_half_of_lambda_lies_meV": 20, "highest_phonon_energy_meV": 31}, "structure": {"cell": {"a": 3.987, "c": 35.571}, "sites": [["Sn", "6c", 0, 0, 0.1334], ["Sn", "6c", 0, 0, 0.2898], ["P", "3a", 0, 0, 0], ["P", "6c", 0, 0, 0.4289]], "relaxed_in": "r²SCAN", "starting_structure": "a calculated one from the Materials Project"}, "ground_state": {"method": "r²SCAN", "program": "dft", "energy_above_hull_meV_per_atom": 35, "magnetic_order": "none"}, "notes_on_the_results": {"notes": ["The anisotropic transition temperature is from equations that let the gap vary over the Fermi surface, and follow the density of states away from the Fermi level. At a quarter of that temperature, the middle 90% of the states at the Fermi level have gaps of 0.057 to 0.109 meV, a spread of 57% of their mean. With a transition under 1 K, that spread is unsure, and isn't among the values.", "With an eighth of the points on the mesh for the Fermi surface, λ comes out 2% lower, and the transition within 0.1 K. The full mesh's density of states is within 3% of the converged one. The phonons' own mesh wasn't refined. At q = (0, 0, 1.5) and q = (0.5, 0, 0.5) in the reciprocal axes of the cell that is given, where a distortion would double the primitive cell, the phonons are merely interpolated, so an instability there could be missed."]}, "run_times": {"this_property": ["r²SCAN single point (7 atoms, 100 k-points): 3 s on 4 vCPUs (AMD EPYC).", "r²SCAN relaxation, 2 runs (7 atoms, 4 steps): 6 s (338 k-points) and 10 s (675 k-points) on 16 vCPUs (Intel Xeon).", "r²SCAN DFPT electron–phonon coupling with its ground state, Boltzmann resistivity and Eliashberg equations (7 atoms, 128 k-points, 16-point q-mesh, 3,456-point fine k- and q-mesh): 21 min on 60 vCPUs (Intel Xeon).", "Together these used 21 vCPU-hours."]}}